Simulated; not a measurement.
{"formula": "CdS", "space_group": "P6_3mc", "property": "point defect", "of": {"defect": "interstitial Cd"}, "method": {"name": "DD-RSH-CAM supercell at one k-point, with the atoms relaxed from where r²SCAN+rVV10 left them after a search in PBEsol, and corrected for its size, with r²SCAN+rVV10's changes of energy in a larger supercell of 96 atoms", "program": "VASP 6.6.1, with our DFT code for the band gap and the permittivities, and pydefect 0.10.1 for the correction", "known_error": "This sort of defect wasn't checked systematically, but donors' levels deeper than 0.1 eV were 0.4 eV from measured ones on average, and anion vacancies' 0.2 eV; those tests had no larger supercell and no relaxation in the hybrid."}, "notes": ["Charges from +2 to 0 were calculated, in a supercell of 48 atoms whose images lie 10.7 Å apart. There, at one mean-value k-point, away from Γ, VASP relaxed eight defect structures with PBEsol, and then, with r²SCAN+rVV10, the best at each charge that the defect held. A relaxation stops, often at its first step in the second functional, once it is predicted to gain under 4 meV more in the first or 8 meV in the second, and that gain is counted. One that runs out of steps may have up to 50 meV left. The size correction (after Kumagai and Oba) uses a static permittivity of 8.5 to 9.1 by axis.", "Each charge's spin was chosen in PBEsol, at a k-point that splits degenerate levels, so a higher one may be the true one. Only the nearest neighbours are listed, so longer bonds may be left out.", "The remaining notes are on the crystal's structure and ground state.", "The gap in r²SCAN+rVV10 is typically 20 to 30% too narrow, by our tests."], "caution": "Some of these results are doubtful; see the notes after them.", "structure": {"cell": {"a": 4.145, "c": 6.733}, "sites": [["Cd", "2b", "1/3", "2/3", 0], ["S", "2b", "1/3", "2/3", 0.377]], "relaxed_in": "r²SCAN+rVV10", "starting_structure": "a measured one from the Crystallography Open Database"}, "values": {"host_band_gap_eV": 2.82, "stable_charges": [2, 1, 0], "further_charges_may_be_stable": true, "transition_levels": [{"charges": "+2/+1", "above_valence_band_eV": 2.38, "below_conduction_band_eV": 0.44}, {"charges": "+1/0", "above_valence_band_eV": 2.59, "below_conduction_band_eV": 0.23}], "capture_of_a_carrier": {"charge_before": 1, "captures": "hole", "zero_phonon_line_eV": 2.38, "relaxation_energy_eV": 0.58, "mean_phonon_energy_meV": 27, "huang_rhys_factor": 21.8, "classical_barrier_to_nonradiative_capture_eV": 1.39, "emission_peak_if_radiative_eV": 1.8, "emission_width_at_300_K_eV": 0.43}}, "ground_state": {"method": "r²SCAN+rVV10", "program": "our DFT code", "energy_above_hull_meV_per_atom": 0, "magnetic_order": "none"}, "notes_on_the_results": {"notes": ["VASP then relaxed the perfect cell and three of the defect's structures in DD-RSH-CAM, on the same lattice but without dispersion forces. The perfect cell's atoms hardly moved. The valence-band top is the perfect cell's highest level, moved by r²SCAN's step from its k-point to the true top, and the gap of 2.8 eV is DD-RSH-CAM's by our DFT code. DD-RSH-CAM's share of exact exchange falls from 100% at short range to 18% at long range, which is the inverse of the crystal's electronic permittivity, and is half way between at 0.4 Å.", "With r²SCAN+rVV10, VASP also relaxed the states that are stable or nearly so in a larger supercell, of 96 atoms whose images lie 13.5 Å apart, and corrected them likewise. That changed their energies by +0.07 eV at +2, −0.04 eV at +1 and −0.08 eV at 0. DD-RSH-CAM wasn't run in that cell, and its energies at those charges are given the same changes. A still larger cell might move a level by up to as much again, either way.", "As the Fermi level rises through the gap, the defect's charge goes from +2 to +1, then 0. (+2/+1) lies 2.38 eV above the valence-band top and 0.44 eV below the conduction-band bottom. (+1/0) lies 2.59 eV above the valence-band top and 0.23 eV below the conduction-band bottom. No negative state was found to be stable in the gap.", "Counting from the valence-band top, the study from r²SCAN+rVV10's energies, in HSE06's gap of 2.2 eV, has (+2/+1) at 1.82 eV; (+1/0) at 1.99 eV. That puts (+2/+1) 0.41 eV and (+1/0) 0.24 eV below HSE06's conduction-band bottom.", "At a charge of +2, it has 6 S at 2.65 to 2.95 Å and 3 Cd at 3.00 Å. At a charge of +1, with one unpaired electron and 38% of the atoms' spin on one Cd, it has 6 S at 2.69 to 3.25 Å and 6 Cd at 2.94 to 3.27 Å. At a charge of 0, it has 6 S at 2.80 to 3.37 Å and 6 Cd at 2.85 to 3.16 Å.", "The defect's own relaxation in DD-RSH-CAM gained 0.01 eV at +2, 0.01 eV at +1 and 0.01 eV at 0.", "At a charge of +1 the defect can capture a hole from the valence-band top, which frees 2.38 eV. The atoms then move, by 5.8 amu^½ Å in mass-weighted distance, and give 0.58 eV to phonons, so the emission peaks at 1.80 eV. Of that relaxation, 0.15 eV is the correction for the cell's size, mostly for the ions' polarisation beyond it. The motion and its forces are only those within the cell. By the forces that set off that motion, the phonons' mean energy is 27 meV, and so the Huang–Rhys factor is 22. That makes the band 0.29 eV wide at half its height in the cold, and 0.43 eV at 300 K. The two states' parabolas cross 1.4 eV up, which is the classical barrier to capture without light. Any error in DD-RSH-CAM's gap passes into these energies. Stiff modes rule the phonons' mean energy, so the Huang–Rhys factor is a lower bound. This hybrid's light wasn't checked against measurement.", "No run was made at a negative charge, since the search stops where PBEsol shows no level of the defect's own for more electrons, so such a state isn't ruled out.", "The charge +1 is stable by only 0.10 eV, which is within this method's error, so it may not be stable at all."]}, "run_times": {"this_property": ["Our DFT code, r²SCAN DFPT permittivity and Born charges with their ground state (4 atoms, 196 k-points, 600-point k-mesh for the density and further k-points of its own for the field's response): 41 s on 4 vCPUs (AMD EPYC).", "Our DFT code, RPA@r²SCAN dielectric matrix at one q-point with its ground state (4 atoms, 2×2×2 k-mesh, 899 empty bands, 150 eV screening cutoff): 7 s on 16 vCPUs (AMD EPYC).", "Our DFT code, DD-RSH-CAM single point (4 atoms, 144 k-points): 13 s on 16 vCPUs (AMD EPYC).", "Our DFT code, r²SCAN single point, 2 runs (4 atoms): 6 s (144 k-points) and 8 s (486 k-points) on 4 vCPUs (AMD EPYC).", "Our DFT code, r²SCAN single point with band energies, 3 runs (4 atoms): from 5 s (144 k-points, bands at 3 k-points) to 6 s (245 k-points, bands at 4 k-points) on 4 vCPUs (AMD EPYC), summing to 17 s.", "Our DFT code, HSE06 single point (4 atoms, 144 k-points): 10 s on 16 vCPUs (AMD EPYC).", "Our DFT code, r²SCAN DFPT Γ-point phonons, permittivity and Born charges with their ground state (4 atoms, 196 k-points, 600-point k-mesh for the density and further k-points of its own for the field's response): 61 s on 4 vCPUs (AMD EPYC).", "pydefect, finite-size charge corrections, 13 runs: 2 s each on 4 vCPUs (Intel Xeon), summing to 26 s.", "Its runs, timed or not, include those on the perfect crystal, and the semilocal search for the defect's structures."]}}